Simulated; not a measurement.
{"formula": "C10H12FeN6O2PdS4", "space_group": "P-1", "property": "magnetocrystalline anisotropy and orbital moments", "method": {"name": "r²SCAN with spin–orbit coupling, by second variation with a local stand-in for r²SCAN's exchange–correlation kernel in the spins' response", "program": "dft", "known_error": "On insulators with first-row d³ or high-spin d⁵ ions in our tests, it missed the measured anisotropy by up to 0.35 meV per magnetic atom."}, "notes": ["Orbital moments are means over a site's atoms, within atomic spheres, in second variation, and positive where parallel to the atom's spin.", "None of the insulators with first-row d³ or high-spin d⁵ ions that we set against measurement had a measured anisotropy over 0.3 meV per magnetic atom. Where the calculated one was larger, PBE and r²SCAN have differed by as much as a factor of two or three.", "The finest k-mesh has 160 points, with 455 empty bands and a smearing of 0.05 eV.", "The anisotropy is for 0 K, and includes the dipolar energy. We haven't tested the orbital moments against measurements.", "The remaining notes are on the crystal's structure and ground state.", "Without a U, the gap in r²SCAN+rVV10 of a compound with moments on an open d shell can be several times too narrow.", "r²SCAN+rVV10 can choose the wrong magnetic order, or give one to a crystal that really has none."], "values": {"anisotropy_constant_MJ_per_m3": 0.28, "anisotropy_energy_meV_per_magnetic_atom": 0.76, "easy_axis": "[1 0.35 −0.43]", "hard_axis": "[−0.76 1 −0.16]", "direction_is_clear_of_the_known_error": true, "orbital_moments_μB": {"spins along [1 0.35 −0.43]": {"Fe": 0.045}, "spins along [0.29 0.34 1]": {"Fe": 0.034}}}, "structure": {"cell": {"a": 7.306, "b": 7.803, "c": 8.214, "alpha": 90.89, "beta": 92.73, "gamma": 69.87}, "sites": [["Fe", "1a", 0, 0, 0], ["Pd", "1h", 0.5, 0.5, 0.5], ["C", "2i", 0.0147, 0.4263, 0.3509], ["C", "2i", 0.0167, 0.3245, 0.4888], ["C", "2i", 0.2853, 0.8932, 0.3241], ["C", "2i", 0.3004, 0.1841, 0.9176], ["C", "2i", 0.3597, 0.6885, 0.8396], ["O", "2i", 0.0967, 0.2095, 0.921], ["N", "2i", 0.0023, 0.3982, 0.6373], ["N", "2i", 0.1868, 0.9537, 0.2075], ["N", "2i", 0.2233, 0.8064, 0.884], ["H", "2i", 0.0267, 0.366, 0.2301], ["H", "2i", 0.0362, 0.2739, 0.8173], ["H", "2i", 0.0296, 0.1822, 0.4793], ["H", "2i", 0.3191, 0.314, 0.8929], ["H", "2i", 0.3664, 0.1345, 0.0369], ["H", "2i", 0.3701, 0.0851, 0.824], ["S", "2i", 0.4175, 0.8179, 0.4919], ["S", "2i", 0.4465, 0.4784, 0.2166]], "relaxed_in": "r²SCAN+rVV10", "starting_structure": "a measured one from the Crystallography Open Database"}, "ground_state": {"method": "r²SCAN+rVV10", "program": "dft", "energy_above_hull_meV_per_atom": 281, "magnetic_order": "antiferromagnetic"}, "notes_on_the_results": {"notes": ["In the calculated order, spins are parallel out to 7.31 Å, and opposed in all of the Fe–Fe pairs at 7.80 Å and in all at 8.21 Å. The real crystal's pattern can be another.", "Spin–orbit coupling is added to the collinear state by second variation. In r²SCAN the spin moments within atomic spheres are Fe ±3.58 μB. Without spin–orbit coupling, and on a rough k-mesh, the gap is about 0.5 eV.", "The easiest direction is [1 0.35 −0.43]. Spins along [0.29 0.34 1] cost 0.76 meV per magnetic atom more, and along [−0.76 1 −0.16], the hardest, 1.02. The barrier between the first two is K = 0.277 MJ/m³.", "In meV per magnetic atom, the energy along [0.29 0.34 1] less that along [1 0.35 −0.43] is made of +0.75 from spin–orbit coupling in second variation and +0.01 from the dipolar fields of every atom's moment, an anion's too (without a sample's shape). Half the change in each element's spin–orbit energy is Fe +0.71, Pd +0.03, C +0.00, O −0.01, N +0.00, H +0.00, S +0.01. That splits what two elements cause together equally between them, and would add up to the first part if second order were exact.", "The remaining notes are on the crystal's structure and ground state.", "Its volume ends 5% smaller than in the measured structure from which it began. The calculation leaves out thermal and zero-point expansion."]}, "run_times": {"this_property": ["r²SCAN single point with force-theorem magnetic anisotropy, 2 runs (72 atoms, 20 k-points, spin-polarised): 3.8 min and 34 min (160-point k-mesh for the non-self-consistent bands) on 16 vCPUs (AMD EPYC).", "pymatgen, Ewald sums of magnetic dipoles: 1 s on 4 vCPUs (AMD EPYC).", "Together these used 10 vCPU-hours."]}}